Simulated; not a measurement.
{"formula": "RbPuO3", "space_group": "Pm-3m", "property": "orbital make-up of the electronic states", "method": {"name": "r²SCAN+U (U = 1 eV on Pu), with Löwdin's projections of the states", "program": "dft", "known_error": "We haven't tested it with a U on an f shell, and without a U another choice of orbitals often changes a share by 10 to 60% of itself, and typically moves a centre by 0.1 eV, or by 0.3 for an early metal's d and 0.7 for a metal's p."}, "notes": ["The DFT code projects the states on free atoms' orbitals, made orthogonal by Löwdin's method, and our own script averages over energy, so counts and shares are approximate.", "A shell's centre is the mean energy of the middle 80% of its filled states, over all its element's atoms, and its marks are the means around their 10% and 90% points. Its count includes its share of the bonds, so a formally empty shell has one too.", "What a shell has below the lowest energy that is counted, as in the 2s bands of N, O and F, is left out, so its count can be short.", "Energies are from the valence-band top, and states are counted down to −12 eV, or −17 for Rb 4p. A shell may have gaps between its marks, so its centre is a mean and needn't be a level. Weight in a distant band can pull a mark far out, and the centre too.", "The U lowers the filled states of the shell that it acts on and raises the empty ones, so these figures depend on its size.", "In reality the 5f states of Pu are much changed by spin–orbit coupling and by correlation, which are left out, so their figures are only a rough guide.", "The shares of the highest filled and the lowest empty state are means over any states that are degenerate with them. Those within 0.3 eV can differ, since a flatter band nearby can outweigh that state.", "The rest of the states lies in shells that aren't named, such as most elements' outer s, or in no orbital, as between the atoms. Most metals' empty p shells aren't projected on, so their neighbours' counts and shares take in part of that weight.", "The d shell of Pu is wide enough to take in part of the neighbours' states, so its weight in the filled states can be too high.", "These states are calculated without spin–orbit coupling, which would split Rb 4p.", "The remaining notes are on the crystal's structure and ground state.", "With spin–orbit coupling a gap in r²SCAN+U is usually too narrow, so it needn't be nearer the real one than the gap without.", "r²SCAN+U can choose the wrong magnetic order, or give one to a crystal that really has none."], "caution": "The crystal's structure or ground state is in some doubt; see the notes after the results.", "structure": {"cell": {"a": 4.297}, "sites": [["Rb", "1a", 0, 0, 0], ["Pu", "1b", 0.5, 0.5, 0.5], ["O", "3c", 0, 0.5, 0.5]], "relaxed_in": "r²SCAN+U (U = 1 eV on Pu)", "starting_structure": "a calculated one from the Materials Project"}, "values": {"filled_shells": {"Rb 4p": {"electrons_per_atom": 5.9, "centre_eV": -8.94, "lower_mark_eV": -9.1, "upper_mark_eV": -8.3}, "Pu 6d": {"electrons_per_atom": 1.6, "centre_eV": -2.98, "lower_mark_eV": -6.0, "upper_mark_eV": -1.6}, "Pu 5f": {"electrons_per_atom": 4.6, "centre_eV": -1.85, "lower_mark_eV": -2.9, "upper_mark_eV": -0.4}, "O 2p": {"electrons_per_atom": 4.7, "centre_eV": -2.04, "lower_mark_eV": -3.6, "upper_mark_eV": -0.6}}, "shares_within_0.3_eV_of_the_valence_band_top_percent": {"O 2p": 64, "Pu 5f": 33, "the rest": 3}, "shares_within_0.3_eV_of_the_conduction_band_bottom_percent": {"Pu 5f": 92, "O 2p": 5, "the rest": 3}, "shares_of_the_highest_filled_state_percent": {"O 2p": 68, "Pu 5f": 31, "the rest": 2}, "shares_of_the_lowest_empty_state_percent": {"Pu 5f": 88, "O 2p": 6, "the rest": 6}}, "ground_state": {"method": "r²SCAN+U", "program": "dft", "energy_above_hull_meV_per_atom": 45, "magnetic_order": "antiferromagnetic"}, "notes_on_the_results": {"notes": ["The highest energy at which Rb 4p holds most of the states is −8.80 eV, and the next band begins 4.40 eV above that.", "The remaining notes are on the crystal's structure and ground state.", "The ground state's moments on plutonium are the spins alone, without the orbital moments that spin–orbit coupling brings. The real moments on plutonium, and their order, may be quite different, or they may vanish.", "The electrons with a U may settle in several states, and this is the lowest that a search found in this cell."]}, "run_times": {"this_property": ["r²SCAN+U single point with density of states (10 atoms, 5×5×5 k-mesh, 11×11×11 k-mesh for the density of states, spin-polarised): 9 s on 16 vCPUs (AMD EPYC)."]}}